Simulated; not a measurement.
{"material": "amorphous SiO₂/largely crystalline HfO₂ with an oxide layer of 75% Lu and 25% Sc", "family": "dipole layers between amorphous silica and largely crystalline hafnia", "design": {"dopant": "Sc", "codopant": "Lu", "share": 75}, "added_cations_1e14_per_cm2": {"Lu": 5.44, "Sc": 1.81}, "method": "Learned potentials made this structure. NEP89 quenched the two films, and PET-MAD relaxed them, and then, with every mass set to 25 u, melted the middle of the stack at 5000 K, held it at 3200 K for 4.5 ps, cooled it to 1400 K in 9 ps and then to 100 K, and relaxed it. r²SCAN at 500 eV (PAW, Γ point, dipole correction) then relaxed it for up to 12 steps, towards 0.12 eV/Å. Atoms tagged 0 stayed where the potentials put them, and those tagged 2 moved as one body. The undoped stacks' and crystalline oxides' values were calculated beforehand in the DFT code, with the same PAW files. A threshold shift is the vacuum step of a blank, which is the same stack with a layer of HfO₂, less this stack's.", "check_against_measurements": "This method missed its check: for six elements, differences between mean shifts were 0.32 V off, where 0.25 was allowed and predicting no change gives 0.44. That supports a large change's direction, and not its size. The other quantities are unchecked. No measured shift was compared for Lu. Measured with Sc alone, in other stacks: −0.05 V for a whole film of its oxide, with fixed charge taken out (Adachi et al., ECS Transactions 11(4), 157, 2007).", "limits": "There is no silicon channel, gate metal or fixed charge, and the layer was put at the interface by hand. The potentials have no explicit long-range electrostatics. PET-MAD's energies favour large dipoles more than r²SCAN's do, so it probably exaggerates differences between layers. The slab's free faces can set its gap. The melt's height is fixed by an assumed volume for each oxide, which the added thickness mostly repeats.", "note": "This is one small glass. Its step scatters from glass to glass by 0.6 to 1.2 V, depending on the layer, so only the mean of many is a prediction. A state's shares are as the DFT code divides it among the atoms, and another division would give other shares.", "zero_of_the_shifts": "The blank only adds HfO₂ to HfO₂, which should shift nothing, yet its vacuum step lies 0.26 ± 0.05 V from that of the stack with no layer, for an unknown cause. So the zero of these shifts is unsure by about that much, and those from the blank were mostly more negative than the measured ones. This layer's mean shift is negative from the blank and positive from the stack with no layer, so the calculation doesn't show which way it moves a threshold.", "threshold_shift_of_all_cells_V": {"mean": -0.256, "standard_error": 0.078, "cells": 124, "mean_from_the_stack_with_no_layer": 0.012}, "r2SCAN": {"vacuum_step_hafnia_less_silica_eV": -2.436, "slab_gap_eV": 3.961, "highest_filled_state_shares": {"O": 0.91, "Si": 0.03, "Hf": 0.0, "Lu": 0.05, "Sc": 0.0}, "lowest_empty_state_shares": {"O": 0.39, "Si": 0.0, "Hf": 0.61, "Lu": 0.0, "Sc": 0.0}, "threshold_shift_V": 1.42, "largest_force_left_eV_per_angstrom": 0.044, "dopants": {"Lu": {"effective_coordination_number": 4.58, "oxygen_bond_angstrom": 2.147, "share_of_its_oxygens_on_Si": 0.57, "share_of_its_oxygens_on_Hf": 0.43}, "Sc": {"effective_coordination_number": 4.93, "oxygen_bond_angstrom": 2.09, "share_of_its_oxygens_on_Si": 0.4, "share_of_its_oxygens_on_Hf": 0.5}}, "Si_O_Si_bridges": 41, "oxygens_on_one_Si": 14, "O_O_bonds": 0}, "structure_from_the_learned_potentials": {"cell_angstrom": [10.5, 10.5, 29.0], "elements": "O Si O O O Si Si Si Si O O Si O O O O Si O O O O O O Si O Si O O O O O Si O O O O Si O O Si O O Si O Si Si O O O Si Si Si Si O Si Si O Si O O O Si Si O O O O O O O O O O Hf O O O Hf Hf Hf O O O Hf O O O O Hf Hf Hf Hf O Hf Hf O O O O O Hf Hf O O O Hf Hf Hf O O O O O O O Hf O O O O O O O Hf O O Hf Hf Hf O O Hf O O O O Hf O O O O O O Hf O Lu Lu O O O Lu Sc Lu O O O Lu O Lu Sc O O O O", "tags": "10011101111111000001100011010111011110101011100001010001110100000111000122221112212121111111212211222121222122221112111221121212211122112211221211111111111111111111", "positions_angstrom": [[4.608, 10.126, 12.316], [4.524, 10.298, 5.892], [1.972, 4.996, 6.438], [3.448, 0.033, 9.948], [4.596, 6.38, 9.979], [4.565, 2.816, 12.06], [3.104, 3.962, 7.008], [10.116, 5.061, 13.264], [6.022, 0.387, 12.618], [0.851, 8.609, 10.314], [7.784, 3.206, 13.291], [1.203, 8.792, 11.884], [10.374, 4.037, 14.512], [7.354, 4.667, 10.909], [4.598, 0.019, 7.53], [3.506, 0.895, 5.228], [0.924, 6.164, 6.903], [7.426, 4.479, 6.285], [9.435, 8.549, 8.602], [1.067, 5.779, 13.201], [7.375, 10.286, 11.919], [1.912, 10.171, 6.833], [0.801, 6.593, 8.472], [9.848, 1.529, 6.236], [8.965, 6.151, 13.644], [1.358, 0.638, 15.763], [3.828, 8.836, 5.668], [8.219, 2.265, 10.828], [4.62, 3.964, 6.341], [9.008, 5.231, 16.68], [2.391, 7.759, 12.222], [10.41, 7.571, 9.463], [3.237, 8.404, 8.186], [3.25, 1.876, 11.866], [5.017, 1.227, 19.412], [4.574, 3.881, 10.857], [3.307, 0.286, 11.55], [7.57, 10.186, 7.485], [2.078, 1.586, 16.933], [2.565, 8.672, 6.712], [9.636, 0.881, 12.505], [9.697, 3.078, 6.642], [8.212, 3.577, 11.753], [6.538, 7.568, 11.507], [5.878, 7.383, 10.064], [2.15, 1.126, 6.111], [9.974, 0.565, 7.549], [9.91, 5.659, 6.519], [6.497, 2.114, 6.872], [3.744, 5.018, 10.014], [7.138, 0.727, 6.301], [8.595, 0.765, 11.308], [8.919, 4.444, 6.99], [8.658, 4.427, 8.609], [4.135, 9.626, 8.814], [7.292, 5.001, 9.308], [5.416, 8.83, 9.452], [2.501, 6.179, 12.505], [6.092, 4.233, 8.487], [1.904, 10.231, 12.089], [2.488, 2.455, 7.007], [8.942, 10.105, 8.367], [6.124, 3.7, 6.944], [1.508, 7.546, 6.229], [8.492, 1.073, 5.456], [6.998, 6.588, 9.13], [8.926, 0.055, 9.912], [9.549, 6.806, 10.581], [3.309, 4.565, 8.473], [6.03, 0.002, 5.356], [0.724, 1.404, 5.379], [2.542, 5.352, 11.088], [3.577, 2.698, 21.954], [5.327, 3.815, 22.235], [0.081, 5.225, 21.753], [5.321, 5.186, 23.704], [0.971, 7.214, 16.27], [6.943, 0.077, 19.551], [7.173, 5.596, 19.629], [7.08, 1.232, 23.344], [7.078, 10.475, 21.763], [8.764, 9.804, 20.023], [1.826, 10.436, 23.716], [1.65, 2.722, 18.598], [7.075, 7.949, 21.945], [5.336, 9.236, 20.09], [1.598, 1.679, 14.527], [10.221, 0.392, 15.622], [1.864, 8.121, 17.858], [3.542, 10.386, 19.71], [0.127, 10.469, 19.563], [10.461, 5.467, 19.725], [3.566, 5.226, 21.753], [5.502, 2.866, 18.361], [8.831, 3.814, 22.238], [8.824, 5.189, 23.705], [3.759, 6.577, 17.67], [1.795, 4.116, 20.154], [8.833, 10.436, 23.715], [5.328, 10.437, 23.718], [5.325, 9.067, 22.245], [3.574, 5.351, 19.502], [3.574, 10.474, 21.761], [1.648, 6.531, 19.161], [0.08, 2.699, 21.956], [3.571, 6.477, 23.339], [1.828, 3.816, 22.241], [8.767, 3.175, 17.831], [0.079, 10.476, 21.757], [0.074, 7.95, 21.948], [5.331, 2.379, 23.764], [1.82, 7.629, 23.768], [7.042, 6.876, 17.937], [8.918, 6.627, 19.799], [10.214, 1.744, 18.606], [3.579, 1.23, 23.344], [5.528, 7.8, 15.998], [1.977, 1.194, 19.787], [8.308, 8.245, 15.421], [1.83, 2.379, 23.772], [5.326, 7.626, 23.766], [7.389, 1.81, 18.652], [4.666, 3.237, 13.645], [7.073, 6.479, 23.334], [5.198, 2.511, 16.375], [7.07, 5.225, 21.749], [5.278, 7.924, 18.191], [8.826, 9.067, 22.241], [0.08, 1.228, 23.345], [1.828, 9.186, 20.095], [5.27, 6.565, 19.747], [7.586, 6.396, 16.072], [7.082, 2.7, 21.951], [8.821, 7.629, 23.765], [6.527, 9.665, 17.811], [8.851, 4.063, 19.968], [1.824, 9.067, 22.242], [3.573, 7.95, 21.954], [2.747, 4.672, 15.792], [0.294, 4.174, 18.0], [1.824, 5.187, 23.715], [8.829, 2.38, 23.771], [0.294, 9.293, 18.002], [0.074, 6.481, 23.338], [6.155, 5.153, 15.352], [0.691, 5.171, 16.101], [9.709, 2.019, 14.242], [10.441, 8.621, 12.925], [6.287, 0.498, 14.222], [3.516, 3.675, 18.301], [10.456, 8.75, 15.118], [4.272, 6.058, 15.437], [8.5, 7.613, 12.124], [9.735, 4.149, 11.98], [3.59, 9.221, 18.058], [3.682, 6.037, 13.586], [3.319, 2.779, 15.272], [8.26, 2.555, 15.982], [6.677, 9.552, 15.731], [6.543, 3.15, 14.902], [6.988, 4.253, 18.079], [1.904, 9.625, 15.77], [5.314, 4.077, 20.081], [5.838, 1.827, 11.878]]}, "structure_after_r2SCAN": {"cell_angstrom": [10.5, 10.5, 29.0], "elements": "O Si O O O Si Si Si Si O O Si O O O O Si O O O O O O Si O Si O O O O O Si O O O O Si O O Si O O Si O Si Si O O O Si Si Si Si O Si Si O Si O O O Si Si O O O O O O O O O O Hf O O O Hf Hf Hf O O O Hf O O O O Hf Hf Hf Hf O Hf Hf O O O O O Hf Hf O O O Hf Hf Hf O O O O O O O Hf O O O O O O O Hf O O Hf Hf Hf O O Hf O O O O Hf O O O O O O Hf O Lu Lu O O O Lu Sc Lu O O O Lu O Lu Sc O O O O", "tags": "10011101111111000001100011010111011110101011100001010001110100000111000122221112212121111111212211222121222122221112111221121212211122112211221211111111111111111111", "positions_angstrom": [[4.449, 10.231, 12.272], [4.524, 10.298, 5.892], [1.972, 4.996, 6.438], [3.374, 0.053, 9.882], [4.531, 6.48, 9.93], [4.455, 2.872, 11.89], [3.104, 3.962, 7.008], [10.069, 5.001, 13.046], [5.886, 0.484, 12.406], [0.86, 8.589, 10.271], [7.797, 3.139, 13.102], [1.132, 8.841, 11.834], [10.377, 3.93, 14.232], [7.286, 4.682, 10.859], [4.598, 0.019, 7.53], [3.506, 0.895, 5.228], [0.924, 6.164, 6.903], [7.426, 4.479, 6.285], [9.435, 8.549, 8.602], [0.964, 5.822, 13.062], [7.201, 10.321, 11.73], [1.912, 10.171, 6.833], [0.801, 6.593, 8.472], [9.848, 1.529, 6.236], [8.872, 6.008, 13.554], [1.36, 0.505, 15.493], [3.828, 8.836, 5.668], [8.163, 2.246, 10.655], [4.62, 3.964, 6.341], [8.945, 5.139, 16.394], [2.329, 7.846, 12.252], [10.396, 7.562, 9.448], [3.237, 8.404, 8.186], [3.114, 1.97, 11.706], [4.937, 1.092, 19.062], [4.474, 4.039, 10.826], [3.161, 0.368, 11.452], [7.57, 10.186, 7.485], [2.12, 1.391, 16.684], [2.565, 8.672, 6.712], [9.492, 0.795, 12.412], [9.697, 3.078, 6.642], [8.186, 3.556, 11.58], [6.469, 7.569, 11.521], [5.849, 7.416, 10.053], [2.15, 1.126, 6.111], [9.974, 0.565, 7.549], [9.91, 5.659, 6.519], [6.497, 2.114, 6.872], [3.66, 5.137, 9.951], [7.138, 0.727, 6.301], [8.477, 0.759, 11.205], [8.919, 4.444, 6.99], [8.658, 4.427, 8.609], [4.135, 9.626, 8.814], [7.277, 5.035, 9.267], [5.425, 8.888, 9.481], [2.392, 6.242, 12.351], [6.092, 4.233, 8.487], [1.769, 10.311, 12.0], [2.488, 2.455, 7.007], [8.942, 10.105, 8.367], [6.124, 3.7, 6.944], [1.508, 7.546, 6.229], [8.492, 1.073, 5.456], [6.966, 6.622, 9.117], [8.942, 0.004, 9.902], [9.517, 6.824, 10.578], [3.309, 4.565, 8.473], [6.03, 0.002, 5.356], [0.724, 1.404, 5.379], [2.377, 5.495, 10.904], [3.463, 2.591, 21.533], [5.214, 3.707, 21.814], [-0.033, 5.118, 21.332], [5.207, 5.078, 23.283], [0.868, 7.112, 15.983], [6.841, -0.057, 19.143], [7.076, 5.504, 19.202], [6.966, 1.124, 22.924], [6.964, 10.368, 21.342], [8.658, 9.659, 19.623], [1.712, 10.328, 23.296], [1.566, 2.578, 18.265], [6.961, 7.842, 21.524], [5.23, 9.107, 19.677], [1.562, 1.577, 14.288], [10.215, 0.332, 15.458], [1.807, 8.018, 17.519], [3.444, 10.288, 19.29], [0.008, 10.324, 19.144], [10.361, 5.355, 19.308], [3.452, 5.118, 21.332], [5.429, 2.738, 18.034], [8.717, 3.706, 21.817], [8.71, 5.081, 23.284], [3.654, 6.475, 17.308], [1.691, 4.001, 19.764], [8.719, 10.329, 23.294], [5.214, 10.329, 23.297], [5.211, 8.959, 21.824], [3.475, 5.238, 19.095], [3.46, 10.367, 21.34], [1.561, 6.397, 18.788], [-0.034, 2.591, 21.535], [3.457, 6.369, 22.918], [1.714, 3.709, 21.82], [8.693, 3.056, 17.512], [-0.035, 10.369, 21.336], [-0.04, 7.843, 21.528], [5.217, 2.271, 23.343], [1.706, 7.522, 23.347], [6.947, 6.754, 17.494], [8.821, 6.516, 19.383], [10.132, 1.602, 18.24], [3.465, 1.122, 22.924], [5.364, 7.698, 15.608], [1.854, 1.06, 19.468], [8.127, 8.201, 14.946], [1.716, 2.271, 23.351], [5.212, 7.519, 23.346], [7.313, 1.692, 18.337], [4.625, 3.199, 13.478], [6.959, 6.372, 22.913], [5.137, 2.345, 16.099], [6.956, 5.117, 21.328], [5.204, 7.803, 17.79], [8.712, 8.959, 21.82], [-0.034, 1.12, 22.924], [1.729, 9.046, 19.646], [5.187, 6.448, 19.346], [7.569, 6.252, 15.621], [6.968, 2.592, 21.53], [8.707, 7.521, 23.344], [6.454, 9.544, 17.392], [8.762, 3.954, 19.582], [1.71, 8.959, 21.821], [3.459, 7.842, 21.533], [2.694, 4.569, 15.496], [0.22, 4.006, 17.634], [1.71, 5.079, 23.294], [8.715, 2.272, 23.35], [0.156, 9.133, 17.584], [-0.04, 6.373, 22.917], [6.119, 5.017, 15.052], [0.665, 5.085, 15.796], [9.683, 1.937, 14.088], [10.353, 8.631, 12.839], [6.213, 0.668, 13.996], [3.425, 3.546, 17.938], [10.304, 8.699, 15.021], [4.245, 5.929, 15.125], [8.442, 7.612, 12.124], [9.709, 4.151, 11.728], [3.527, 9.123, 17.658], [3.636, 5.953, 13.306], [3.266, 2.669, 15.044], [8.2, 2.408, 15.705], [6.469, 9.457, 15.311], [6.476, 2.962, 14.623], [6.896, 4.118, 17.72], [1.873, 9.487, 15.473], [5.202, 3.974, 19.701], [5.705, 1.878, 11.598]]}, "run_times": ["melt and quench of 2 cells with the learned potential PET-MAD, 64 runs (164 atoms): 2,024 to 5,140 s each on 4 vCPUs (AMD EPYC, Intel Xeon).", "r²SCAN relaxation, 128 runs (164 atoms): 130 to 1,020 s each on 16 vCPUs (AMD EPYC, Intel Xeon).", "HSE06 single point, 4 runs (164 atoms): 425 to 596 s each on 16 vCPUs (AMD EPYC)."]}